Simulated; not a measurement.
{"formula": "Cd(NH2)I", "space_group": "Pmma", "property": "effective masses", "method": {"name": "r²SCAN+rVV10 without spin–orbit coupling or phonons, as the bare bands' conductivity masses, averaged over each edge's carriers at 300 K", "program": "The DFT code and BoltzTraP2 26.3.1", "known_error": "In our tests against HSE06 with spin–orbit coupling, r²SCAN's mean masses were 8% off for the electrons of 12 semiconductors and 13% off for the holes of nine, which were mostly too light."}, "notes": ["The layers lie in the ab plane.", "A carrier's mass is the harmonic mean over directions.", "The distance to the next band is the least at one k-point, among the states within 0.1 eV of the edge.", "Spin–orbit coupling on its heavy atoms can change the masses markedly.", "Coordinates of k are in the reciprocal axes of the conventional cell.", "The remaining notes are on the crystal's structure and ground state.", "The gap in r²SCAN+rVV10 is typically 20 to 30% too narrow, by our tests."], "structure": {"cell": {"a": 6.828, "b": 4.448, "c": 6.067}, "sites": [["Cd", "2a", 0, 0, 0], ["N", "2e", 0.25, 0, 0.2134], ["H", "4k", 0.25, 0.1815, 0.316], ["I", "2f", 0.25, 0.5, 0.7367]], "relaxed_in": "r²SCAN+rVV10", "starting_structure": "a calculated one, made by putting other elements into a structure from the Materials Project or the Crystallography Open Database and relaxing it with the learned potential PET-OMat"}, "values": {"electron_mass_mₑ": 0.3, "electron_masses_by_direction_mₑ": {"along a": 0.26, "along b": 0.32, "along c": 0.33}, "electron_mass_within_layers_mₑ": 0.29, "electron_density_of_states_mass_mₑ": 0.3, "effective_density_of_conduction_states_at_300_K_per_cm3": 4.1e+18, "conduction_bottom_at": "Γ", "distance_to_the_next_conduction_band_eV": 1.61, "hole_mass_mₑ": 0.76, "hole_masses_by_direction_mₑ": {"along a": 0.43, "along b": 0.75, "along c": 4.0}, "hole_mass_within_layers_mₑ": 0.54, "hole_density_of_states_mass_mₑ": 1.0, "effective_density_of_valence_states_at_300_K_per_cm3": 2.6e+19, "valence_top_at": "zone-boundary point k = (0, 0, 0.5)", "distance_to_the_next_valence_band_eV": 0.48}, "ground_state": {"method": "r²SCAN+rVV10", "program": "dft", "energy_above_hull_meV_per_atom": 11, "magnetic_order": "none"}, "run_times": {"this_property": ["r²SCAN+rVV10 single point with band energies (10 atoms, 48 k-points, bands at 60 k-points): 15 s on 4 vCPUs (Intel Xeon).", "r²SCAN+rVV10 single point with band energies, 5 runs (10 atoms, 48 k-points): from 5 s (bands at 159 k-points) to 18 s (bands at 257 k-points) on 16 vCPUs (AMD EPYC), summing to 51 s.", "BoltzTraP2, band interpolation and Boltzmann transport (10 atoms, 3 bands, 629 irreducible k-points): 23 s on 4 vCPUs (Intel Xeon).", "Together these used 16 vCPU-minutes."]}}